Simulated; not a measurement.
{"formula": "C8H13CdCl2N5O4", "space_group": "P-1", "property": "electric field gradients and quadrupole couplings", "method": {"name": "r²SCAN+rVV10", "program": "dft", "known_error": "In our tests on 74 crystals, 83 quadrupole couplings of various elements lay typically 10% from the measured ones, and within 25% four times in five, though small ones can be far off."}, "notes": ["The gradients are for atoms at rest. Vzz is the tensor's principal value of largest size. A coupling is the size of eQVzz/h, for the isotope's tabulated quadrupole moment Q (Stone, IAEA, INDC(NDS)-0833, 2021). A site's number counts its element's sites in the structure's order.", "Our tests had no ²H, and no ¹⁴N in a molecule. Where water or a CH₃, NH₃ or NH₄ group turns, a measured coupling is an average, and can be far smaller.", "The remaining notes are on the crystal's structure and ground state.", "The gap in r²SCAN+rVV10 is typically 20 to 30% too narrow, by our tests."], "caution": "Some of these results are doubtful; see the notes after them.", "structure": {"cell": {"a": 7.259, "b": 7.752, "c": 12.328, "alpha": 85.18, "beta": 75.62, "gamma": 79.28}, "sites": [["Cd", "2i", 0.2238, 0.4909, 0.0576], ["C", "2i", 0.0335, 0.2093, 0.7803], ["C", "2i", 0.0781, 0.6003, 0.6139], ["C", "2i", 0.0795, 0.4342, 0.6707], ["C", "2i", 0.2013, 0.2907, 0.6156], ["C", "2i", 0.2748, 0.9697, 0.6735], ["C", "2i", 0.3164, 0.4438, 0.4617], ["C", "2i", 0.3818, 0.0933, 0.1494], ["C", "2i", 0.4223, 0.9597, 0.8266], ["O", "2i", 0.0215, 0.2554, 0.3536], ["O", "2i", 0.2163, 0.9242, 0.4087], ["O", "2i", 0.3087, 0.2703, 0.1816], ["O", "2i", 0.4489, 0.95, 0.7072], ["N", "2i", 0.024, 0.6204, 0.226], ["N", "2i", 0.1689, 0.1478, 0.687], ["N", "2i", 0.2031, 0.5934, 0.5087], ["N", "2i", 0.3218, 0.2873, 0.5143], ["N", "2i", 0.4287, 0.4596, 0.3578], ["H", "2i", 0.0154, 0.877, 0.1491], ["H", "2i", 0.1214, 0.0306, 0.4074], ["H", "2i", 0.1812, 0.8823, 0.7234], ["H", "2i", 0.2077, 0.7138, 0.4654], ["H", "2i", 0.1946, 0.2693, 0.2458], ["H", "2i", 0.2836, 0.0068, 0.1957], ["H", "2i", 0.3109, 0.9409, 0.585], ["H", "2i", 0.3397, 0.9633, 0.3774], ["H", "2i", 0.3271, 0.8681, 0.8693], ["H", "2i", 0.3589, 0.0932, 0.8532], ["H", "2i", 0.3927, 0.0845, 0.0601], ["H", "2i", 0.4029, 0.5684, 0.3087], ["H", "2i", 0.4716, 0.3467, 0.3156], ["Cl", "2i", 0.0318, 0.7177, 0.9451], ["Cl", "2i", 0.4901, 0.6517, 0.0994]], "relaxed_in": "r²SCAN+rVV10", "starting_structure": "a measured one from the Crystallography Open Database"}, "values": {"sites": {"Cd": {"Vzz_1e21_V_per_m2": 3.97, "asymmetry": 0.42}, "C1": {"Vzz_1e21_V_per_m2": -2.51, "asymmetry": 0.18}, "C2": {"Vzz_1e21_V_per_m2": -2.64, "asymmetry": 0.98}, "C3": {"Vzz_1e21_V_per_m2": 1.4, "asymmetry": 0.4}, "C4": {"Vzz_1e21_V_per_m2": -2.19, "asymmetry": 0.43}, "C5": {"Vzz_1e21_V_per_m2": -4.3, "asymmetry": 0.8}, "C6": {"Vzz_1e21_V_per_m2": -1.99, "asymmetry": 0.96}, "C7": {"Vzz_1e21_V_per_m2": 4.06, "asymmetry": 0.22}, "C8": {"Vzz_1e21_V_per_m2": 4.7, "asymmetry": 0.12}, "O1": {"Vzz_1e21_V_per_m2": -11.8, "asymmetry": 0.92, "isotope": "17O", "quadrupole_coupling_size_MHz": 7.29, "highest_NQR_line_MHz": 1.95}, "O2": {"Vzz_1e21_V_per_m2": -14.5, "asymmetry": 0.75, "isotope": "17O", "quadrupole_coupling_size_MHz": 9.0, "highest_NQR_line_MHz": 2.48}, "O3": {"Vzz_1e21_V_per_m2": -14.9, "asymmetry": 0.98, "isotope": "17O", "quadrupole_coupling_size_MHz": 9.2, "highest_NQR_line_MHz": 2.44}, "O4": {"Vzz_1e21_V_per_m2": -17.5, "asymmetry": 0.95, "isotope": "17O", "quadrupole_coupling_size_MHz": 10.9, "highest_NQR_line_MHz": 2.9}, "N1": {"Vzz_1e21_V_per_m2": -5.86, "asymmetry": 0.46, "isotope": "14N", "quadrupole_coupling_size_MHz": 2.9, "highest_NQR_line_MHz": 2.51}, "N2": {"Vzz_1e21_V_per_m2": -5.8, "asymmetry": 0.09, "isotope": "14N", "quadrupole_coupling_size_MHz": 2.87, "highest_NQR_line_MHz": 2.21}, "N3": {"Vzz_1e21_V_per_m2": -5.77, "asymmetry": 0.59, "isotope": "14N", "quadrupole_coupling_size_MHz": 2.85, "highest_NQR_line_MHz": 2.56}, "N4": {"Vzz_1e21_V_per_m2": -6.47, "asymmetry": 0.82, "isotope": "14N", "quadrupole_coupling_size_MHz": 3.2, "highest_NQR_line_MHz": 3.05}, "N5": {"Vzz_1e21_V_per_m2": -8.1, "asymmetry": 0.31, "isotope": "14N", "quadrupole_coupling_size_MHz": 4.0, "highest_NQR_line_MHz": 3.32}, "H1": {"Vzz_1e21_V_per_m2": 2.8, "asymmetry": 0.1, "isotope": "2H", "quadrupole_coupling_size_MHz": 0.193, "highest_NQR_line_MHz": 0.15}, "H2": {"Vzz_1e21_V_per_m2": 3.8, "asymmetry": 0.12, "isotope": "2H", "quadrupole_coupling_size_MHz": 0.262, "highest_NQR_line_MHz": 0.205}, "H3": {"Vzz_1e21_V_per_m2": 2.53, "asymmetry": 0.08, "isotope": "2H", "quadrupole_coupling_size_MHz": 0.175, "highest_NQR_line_MHz": 0.135}, "H4": {"Vzz_1e21_V_per_m2": 2.48, "asymmetry": 0.22, "isotope": "2H", "quadrupole_coupling_size_MHz": 0.172, "highest_NQR_line_MHz": 0.138}, "H5": {"Vzz_1e21_V_per_m2": 2.74, "asymmetry": 0.22, "isotope": "2H", "quadrupole_coupling_size_MHz": 0.189, "highest_NQR_line_MHz": 0.152}, "H6": {"Vzz_1e21_V_per_m2": 2.67, "asymmetry": 0.07, "isotope": "2H", "quadrupole_coupling_size_MHz": 0.184, "highest_NQR_line_MHz": 0.142}, "H7": {"Vzz_1e21_V_per_m2": 2.6, "asymmetry": 0.06, "isotope": "2H", "quadrupole_coupling_size_MHz": 0.18, "highest_NQR_line_MHz": 0.137}, "H8": {"Vzz_1e21_V_per_m2": 3.63, "asymmetry": 0.13, "isotope": "2H", "quadrupole_coupling_size_MHz": 0.251, "highest_NQR_line_MHz": 0.196}, "H9": {"Vzz_1e21_V_per_m2": 2.56, "asymmetry": 0.09, "isotope": "2H", "quadrupole_coupling_size_MHz": 0.177, "highest_NQR_line_MHz": 0.136}, "H10": {"Vzz_1e21_V_per_m2": 2.62, "asymmetry": 0.09, "isotope": "2H", "quadrupole_coupling_size_MHz": 0.181, "highest_NQR_line_MHz": 0.14}, "H11": {"Vzz_1e21_V_per_m2": 2.71, "asymmetry": 0.08, "isotope": "2H", "quadrupole_coupling_size_MHz": 0.187, "highest_NQR_line_MHz": 0.144}, "H12": {"Vzz_1e21_V_per_m2": 3.56, "asymmetry": 0.16, "isotope": "2H", "quadrupole_coupling_size_MHz": 0.246, "highest_NQR_line_MHz": 0.194}, "H13": {"Vzz_1e21_V_per_m2": 3.49, "asymmetry": 0.16, "isotope": "2H", "quadrupole_coupling_size_MHz": 0.241, "highest_NQR_line_MHz": 0.19}, "Cl1": {"Vzz_1e21_V_per_m2": -7.06, "asymmetry": 0.64, "Vzz_axis": "at 70° to the line to its nearest atom, an H", "isotope": "35Cl", "quadrupole_coupling_size_MHz": 14.0, "highest_NQR_line_MHz": 7.43}, "Cl2": {"Vzz_1e21_V_per_m2": -6.72, "asymmetry": 0.71, "Vzz_axis": "at 45° to the line to its nearest atom, an H", "isotope": "35Cl", "quadrupole_coupling_size_MHz": 13.3, "highest_NQR_line_MHz": 7.17}}}, "ground_state": {"method": "r²SCAN+rVV10", "program": "dft", "energy_above_hull_meV_per_atom": 163, "magnetic_order": "none"}, "notes_on_the_results": {"notes": ["By Löwdin's projections, Cl1's p orbital along the axis of Vzz holds 1.97 electrons, and the two across it 1.87 each on average; Cl2's p orbital along the axis of Vzz holds 1.96 electrons, and the two across it 1.87 each on average. These counts move charge from anions to cations, so they compare only between sites with like neighbours, and to about 0.03 electron. In our tests an imbalance of under 0.2 electron followed the gradient poorly.", "Where the asymmetry is near 1, Vzz's sign and axis say little."]}, "run_times": {"this_property": ["r²SCAN+rVV10 single point with electric field gradients (66 atoms, 75 k-points): 47 s on 16 vCPUs (AMD EPYC).", "r²SCAN+rVV10 single point (66 atoms, 75 k-points): 61 s on 16 vCPUs (AMD EPYC).", "Together these used 29 vCPU-minutes."]}}